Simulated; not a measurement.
{"material": "ZrRu₂ on Ge(111)", "family": "metallic compounds on silicon and germanium", "design": {"semiconductor": "Ge", "face": "(111)", "contact": "ZrRu2"}, "name": "ZrRu₂ on Ge(111)", "semiconductor": "Ge", "semiconductor_face": "(111)", "contact": "ZrRu2", "contact_structure": "relaxed from COD 1539261", "contact_space_group": "P6_3/mmc", "spin": "none, so any magnetic order is left out", "terminating_element": null, "segregated_element": null, "method": "Periodic cells of alternating semiconductor and contact, each with two interfaces and its own orientation of the contact, which takes the strain. The learned potential PET-MAD chose each cell's endings and arrangement. Our DFT code then relaxed all but the semiconductor's middle in r²SCAN (PAW, 480 eV). A barrier joins r²SCAN's Fermi level to the bulk's HSE06 band edges through the electrostatic potential in that middle, with spin–orbit coupling in the valence edge. It and the interface energy are means of the cell's two interfaces. The interface energy is against the bulk semiconductor and the strained contact, whose strain energy is the learned potential's, at the chemical potentials given, which are in the middle of any range that is left free, and against the pure element for any added atoms. That with no reservoir has each cell at the potentials that favour it least, of those that the two crystals allow. A relaxation has settled once its forces are under 0.12 eV/Å and the next step promises under 0.03 eV, or once they are under 0.35 eV/Å and two steps have gained under 0.03 eV.", "check_against_measurements": {"summary": "This method failed its comparison with measurements on such contacts. Against published barriers of 12 compound contacts on Si and Ge, half of them sputtered nitrides and most with one reading, it was 0.30 eV off (root mean square). The difference between two contacts was 0.36 eV off, which is worse than the 0.26 eV of predicting none, and had the right sign in only 7 of 18 pairs that differ by 0.2 eV or more. Three of the nitrides, including the worst miss, had an amorphous layer at the interface, which the calculation lacks, but it fails without them too. SiGe and interface energies are unchecked. So these values are this method's, and aren't known to be a real contact's.", "properties": {}}, "known_limit": "In the comparison with measurements, six of the seven contacts on Ge whose electron barriers were calculated under 0.35 eV measure 0.49 to 0.60 eV. So a low calculated electron barrier on Ge, or a high one for holes, is probably not a real contact's.", "notes": ["every interface is clean and at 0 K; the search lets the outer 3 to 4 Å of each crystal mix, which for a reactive metal can take up most or all of the contact, as that may be only 11 Å thick", "the search is short and can miss the lowest arrangement, and the barriers have no image lowering or band bending", "the k-mesh is shifted to leave out the zone's centre, so states at a band's very edge aren't sampled; a negative barrier means that the Fermi level lies in the band, and its size is rough", "VASP supplied the band edges' small steps from the k-mesh to the true extrema, and the spin–orbit shift"], "caution": "Some of these results are doubtful; see the notes after them.", "electron_barrier_eV": 0.64, "hole_barrier_eV": 0.02, "hse06_band_gap_eV": 0.65, "interface_energy_J_per_m2": 0.22, "interface_energy_with_no_reservoir_J_per_m2": 0.72, "values_are": "means over the cells", "cells_without_a_result": 0, "barrier_standard_error_eV": 0.14, "barrier_standard_error_is": "from the 0.14 eV by which such a contact's cells usually scatter", "chemical_potentials_against_the_elements_eV": {"Ge": 0.0, "Zr": -0.61, "Ru": -0.3}, "cells": [{"contact_face": "(0001)", "contact_strains_percent": [3.3, 3.3], "area_angstrom2": 97.6, "formula": "Ge108Ru52Zr36", "electron_barrier_eV": 0.64, "hole_barrier_eV": 0.02, "interface_energy_J_per_m2": 0.22, "rough_electron_barriers_at_the_semiconductors_upper_and_lower_faces_from_the_field_in_its_middle_eV": [0.58, 0.69], "k_mesh": [4, 4, 1], "largest_force_eV_per_angstrom": 0.078, "relaxation_settled": true, "thickest_mixed_layer_angstrom": 3.0, "contact_atoms": 88, "contact_atoms_over_3.6_angstrom_from_the_semiconductors": 57, "structure_from_the_learned_potential": {"lattice_angstrom": [[-2.007, 10.427, 0.0], [-8.027, -6.951, 0.0], [-2.328, 2.654, 40.315]], "species": ["Ru", "Ru", "Ru", "Ru", "Ru", "Ru", "Ru", "Ru", "Ru", "Ru", "Ru", "Ru", "Zr", "Zr", "Zr", "Zr", "Ge", "Ru", "Ru", "Ru", "Zr", "Zr", "Zr", "Zr", "Ge", "Ru", "Ge", "Ge", "Ge", "Ge", "Ge", "Ge", "Ge", "Zr", "Zr", "Ge", "Ge", "Ge", "Ge", "Ge", "Ge", "Ge", "Ge", "Ge", "Ge", "Ge", "Ge", "Ge", "Ge", "Ge", "Ge", "Ge", "Ge", "Ge", "Ge", "Ge", "Ge", "Ge", "Ge", "Ge", "Ge", "Ge", "Ge", "Ge", "Ge", "Ge", "Ge", "Ge", "Ge", "Ge", "Ge", "Ge", "Ge", "Ge", "Ge", "Ge", "Ge", "Ge", "Ge", "Ge", "Ge", "Ge", "Ge", "Ge", "Ge", "Ge", "Ge", "Ge", "Ge", "Ge", "Ge", "Ge", "Ge", "Ge", "Ge", "Ge", "Ge", "Ge", "Ge", "Ge", "Ge", "Ge", "Ge", "Ge", "Ge", "Ge", "Ge", "Ge", "Ge", "Ge", "Ge", "Ge", "Ge", "Ge", "Ge", "Ge", "Ge", "Ge", "Ge", "Ge", "Ge", "Ge", "Ge", "Ge", "Zr", "Zr", "Ge", "Ge", "Ge", "Ge", "Ge", "Ge", "Ge", "Ge", "Ge", "Ge", "Zr", "Zr", "Zr", "Zr", "Ru", "Ru", "Ru", "Ru", "Zr", "Zr", "Zr", "Zr", "Ru", "Ru", "Ru", "Ru", "Ru", "Ru", "Ru", "Ru", "Ru", "Ru", "Ru", "Ru", "Zr", "Zr", "Zr", "Zr", "Ru", "Ru", "Ru", "Ru", "Zr", "Zr", "Zr", "Zr", "Ru", "Ru", "Ru", "Ru", "Ru", "Ru", "Ru", "Ru", "Ru", "Ru", "Ru", "Ru", "Zr", "Zr", "Zr", "Zr", "Ru", "Ru", "Ru", "Ru", "Zr", "Zr", "Zr", "Zr"], "cartesian_positions_angstrom": [[-8.544, 3.899, -16.16], [-4.04, 4.915, -16.079], [-1.139, 1.358, -16.07], [-7.1, -3.796, -16.074], [-7.554, -1.302, -16.041], [-3.102, -0.318, -16.022], [-8.032, 1.403, -16.041], [-5.143, -2.135, -16.006], [-3.55, 2.22, -16.031], [-6.116, 3.132, -16.03], [-2.087, 6.594, -16.029], [-4.553, 7.453, -15.952], [-6.62, 5.733, -14.692], [-2.559, 9.186, -14.647], [-1.6, 4.012, -14.606], [-5.573, 0.485, -14.537], [-7.576, -5.438, -14.132], [-4.46, 3.451, -13.906], [-8.449, -0.103, -13.896], [-3.692, -1.651, -13.857], [-3.503, 6.402, -13.464], [-7.479, 2.747, -13.465], [-2.623, 1.089, -13.43], [-6.564, -2.365, -13.33], [-5.634, 5.036, -12.255], [-6.077, -4.929, -12.21], [-1.527, 8.26, -12.181], [-1.954, -1.392, -12.063], [-0.654, 2.835, -12.095], [-1.194, 5.313, -12.027], [-5.117, 1.892, -12.011], [-4.69, -0.743, -11.623], [-7.192, 0.03, -11.557], [-7.895, -6.639, -11.378], [-3.294, 3.834, -11.294], [-5.095, -3.214, -10.805], [-4.585, 6.947, -10.792], [-6.926, 3.507, -10.758], [-4.012, -0.055, -8.872], [-7.956, -0.007, -8.876], [-1.995, 3.41, -8.819], [-10.031, 3.48, -8.663], [-6.087, 3.47, -8.449], [-5.954, -3.424, -8.502], [-3.968, 6.949, -8.442], [-2.024, 1.135, -7.843], [-8.06, -2.305, -7.876], [-1.897, 8.125, -7.84], [-5.993, 1.081, -7.831], [-3.96, 4.58, -7.794], [-8.095, 4.665, -7.726], [-3.973, -2.245, -7.71], [-8.027, -2.317, -5.325], [-2.007, 8.11, -5.325], [-6.02, 1.158, -5.325], [-8.027, 4.634, -5.325], [-2.007, 1.158, -5.325], [-4.013, 4.634, -5.325], [-4.013, -2.317, -5.325], [-6.02, -1.158, -4.506], [-8.027, 2.317, -4.506], [-4.013, 2.317, -4.506], [-6.02, 5.793, -4.506], [-8.027, -4.634, -4.506], [-2.007, 5.793, -4.506], [-2.007, -1.158, -4.506], [-6.02, -1.158, -2.048], [-8.027, 2.317, -2.048], [-4.013, 2.317, -2.048], [-6.02, 5.793, -2.048], [-8.027, -4.634, -2.048], [-2.007, 5.793, -2.048], [-2.007, -1.158, -2.048], [-4.013, 0.0, -1.229], [-6.02, 3.476, -1.229], [-2.007, 3.476, -1.229], [-4.013, 6.951, -1.229], [-6.02, -3.476, -1.229], [-8.027, 0.0, -1.229], [-2.007, 10.427, -1.229], [-4.013, 0.0, 1.229], [-6.02, 3.476, 1.229], [-2.007, 3.476, 1.229], [-4.013, 6.951, 1.229], [-6.02, -3.476, 1.229], [-8.027, 0.0, 1.229], [0.0, 0.0, 1.229], [-2.007, 1.158, 2.048], [-4.013, 4.634, 2.048], [-8.027, -2.317, 2.048], [-2.007, 8.11, 2.048], [-4.013, -2.317, 2.048], [-6.02, 1.158, 2.048], [-8.027, 4.634, 2.048], [-2.007, 1.158, 4.506], [-4.013, 4.634, 4.506], [-8.027, -2.317, 4.506], [-2.007, 8.11, 4.506], [-4.013, -2.317, 4.506], [-6.02, 1.158, 4.506], [-8.027, 4.634, 4.506], [-8.027, -4.634, 5.325], [-2.007, 5.793, 5.325], [-6.02, -1.158, 5.325], [-8.027, 2.317, 5.325], [-2.007, -1.158, 5.325], [-4.013, 2.317, 5.325], [-6.02, 5.793, 5.325], [-2.024, 5.764, 7.728], [-8.057, 2.353, 7.769], [-5.917, -1.186, 7.789], [-3.908, 2.272, 7.754], [-5.971, 5.878, 7.776], [-2.024, -1.195, 7.87], [-8.041, -4.603, 7.943], [-7.997, -0.023, 8.35], [-5.96, 3.49, 8.346], [-3.946, 6.912, 8.775], [-3.997, -0.005, 8.766], [-10.052, 3.44, 8.749], [-5.969, -3.469, 8.807], [-2.054, 3.535, 8.815], [-5.653, 3.911, 10.689], [-8.287, -0.035, 10.728], [-4.543, 1.308, 11.16], [-2.854, 5.341, 10.964], [-9.785, 3.209, 11.291], [-5.928, -3.264, 11.476], [-8.369, -2.476, 11.843], [-6.183, -0.778, 11.932], [-2.126, 0.38, 11.918], [-7.094, 1.965, 12.015], [-3.229, 7.802, 12.005], [-7.676, 4.448, 11.973], [-5.192, 6.274, 12.071], [-2.545, 2.81, 12.159], [-3.823, -1.53, 13.303], [-7.953, -4.975, 13.347], [-8.886, 0.176, 13.426], [-4.915, 3.716, 13.456], [-2.806, 9.53, 13.696], [-5.029, -4.304, 13.71], [-5.781, 0.838, 13.831], [-1.86, 4.431, 13.85], [-6.863, -2.083, 14.465], [-7.93, 3.103, 14.508], [-2.918, 1.36, 14.537], [-3.875, 6.586, 14.55], [-2.406, -1.218, 15.868], [-5.904, 4.851, 15.894], [-0.365, 0.576, 15.909], [-1.857, 8.328, 15.912], [-4.374, -2.898, 15.905], [-7.423, 0.501, 15.966], [-0.868, 3.104, 15.932], [-6.447, -4.667, 15.932], [-3.433, 4.002, 15.97], [-4.863, -0.385, 15.978], [-5.378, 2.313, 15.976], [-1.347, 5.792, 15.997], [-6.906, -2.077, 17.526], [-2.885, 1.405, 17.556], [-7.904, 3.154, 17.521], [-3.889, 6.63, 17.545], [-1.888, 4.296, 18.039], [-5.885, 0.82, 18.048], [-2.885, 9.52, 17.998], [-6.908, 6.048, 18.001], [-8.887, 0.27, 18.582], [-4.91, 3.731, 18.573], [-7.904, -4.971, 18.57], [-3.889, -1.491, 18.577], [-5.924, -3.199, 20.084], [-1.905, 0.281, 20.097], [-6.928, 2.02, 20.147], [-2.921, 5.502, 20.076], [-8.359, -2.344, 20.095], [-4.354, 1.136, 20.135], [-9.369, 2.866, 20.088], [-5.356, 6.34, 20.11], [-6.41, -0.666, 20.126], [-2.401, 2.804, 20.104], [-7.411, 4.543, 20.091], [-3.396, 8.026, 20.102], [-8.911, 0.252, 21.639], [-4.877, 3.734, 21.641], [-7.893, -4.964, 21.623], [-3.878, -1.474, 21.639], [-1.887, 4.329, 22.181], [-5.909, 0.823, 22.22], [-2.87, 9.512, 22.193], [-6.892, 6.053, 22.186], [-6.886, -2.056, 22.637], [-2.894, 1.405, 22.664], [-7.887, 3.158, 22.705], [-3.899, 6.63, 22.66]]}, "structure_relaxed_in_r2scan": {"lattice_angstrom": [[-2.007, 10.427, 0.0], [-8.027, -6.951, 0.0], [-2.296, 2.632, 40.221]], "species": ["Ru", "Ru", "Ru", "Ru", "Ru", "Ru", "Ru", "Ru", "Ru", "Ru", "Ru", "Ru", "Zr", "Zr", "Zr", "Zr", "Ge", "Ru", "Ru", "Ru", "Zr", "Zr", "Zr", "Zr", "Ge", "Ru", "Ge", "Ge", "Ge", "Ge", "Ge", "Ge", "Ge", "Zr", "Zr", "Ge", "Ge", "Ge", "Ge", "Ge", "Ge", "Ge", "Ge", "Ge", "Ge", "Ge", "Ge", "Ge", "Ge", "Ge", "Ge", "Ge", "Ge", "Ge", "Ge", "Ge", "Ge", "Ge", "Ge", "Ge", "Ge", "Ge", "Ge", "Ge", "Ge", "Ge", "Ge", "Ge", "Ge", "Ge", "Ge", "Ge", "Ge", "Ge", "Ge", "Ge", "Ge", "Ge", "Ge", "Ge", "Ge", "Ge", "Ge", "Ge", "Ge", "Ge", "Ge", "Ge", "Ge", "Ge", "Ge", "Ge", "Ge", "Ge", "Ge", "Ge", "Ge", "Ge", "Ge", "Ge", "Ge", "Ge", "Ge", "Ge", "Ge", "Ge", "Ge", "Ge", "Ge", "Ge", "Ge", "Ge", "Ge", "Ge", "Ge", "Ge", "Ge", "Ge", "Ge", "Ge", "Ge", "Ge", "Ge", "Ge", "Zr", "Zr", "Ge", "Ge", "Ge", "Ge", "Ge", "Ge", "Ge", "Ge", "Ge", "Ge", "Zr", "Zr", "Zr", "Zr", "Ru", "Ru", "Ru", "Ru", "Zr", "Zr", "Zr", "Zr", "Ru", "Ru", "Ru", "Ru", "Ru", "Ru", "Ru", "Ru", "Ru", "Ru", "Ru", "Ru", "Zr", "Zr", "Zr", "Zr", "Ru", "Ru", "Ru", "Ru", "Zr", "Zr", "Zr", "Zr", "Ru", "Ru", "Ru", "Ru", "Ru", "Ru", "Ru", "Ru", "Ru", "Ru", "Ru", "Ru", "Zr", "Zr", "Zr", "Zr", "Ru", "Ru", "Ru", "Ru", "Zr", "Zr", "Zr", "Zr"], "cartesian_positions_angstrom": [[-8.569, 3.917, -16.123], [-4.04, 4.948, -16.081], [-1.184, 1.34, -16.058], [-7.159, -3.766, -16.034], [-7.573, -1.263, -16.002], [-3.163, -0.287, -15.97], [-8.039, 1.435, -15.99], [-5.168, -2.142, -15.917], [-3.578, 2.245, -15.942], [-6.132, 3.123, -15.962], [-2.1, 6.584, -16.003], [-4.571, 7.502, -15.866], [-6.713, 5.73, -14.662], [-2.563, 9.229, -14.608], [-1.608, 3.965, -14.551], [-5.59, 0.476, -14.392], [-7.648, -5.415, -14.104], [-4.495, 3.571, -13.93], [-8.497, -0.099, -13.896], [-3.662, -1.604, -13.832], [-3.528, 6.414, -13.496], [-7.497, 2.744, -13.45], [-2.634, 1.106, -13.351], [-6.596, -2.364, -13.27], [-5.667, 5.032, -12.24], [-6.07, -4.902, -12.261], [-1.516, 8.244, -12.15], [-1.947, -1.384, -12.012], [-0.716, 2.821, -12.028], [-1.213, 5.32, -12.004], [-5.069, 2.016, -11.993], [-4.712, -0.744, -11.551], [-7.258, -0.052, -11.462], [-7.863, -6.637, -11.395], [-3.348, 3.988, -11.139], [-5.085, -3.223, -10.797], [-4.564, 6.935, -10.788], [-6.921, 3.473, -10.741], [-4.011, -0.072, -8.846], [-7.954, -0.007, -8.808], [-1.97, 3.398, -8.798], [-10.013, 3.483, -8.69], [-6.069, 3.472, -8.437], [-5.948, -3.456, -8.502], [-3.963, 6.927, -8.43], [-2.005, 1.119, -7.851], [-8.041, -2.325, -7.869], [-1.909, 8.136, -7.841], [-5.972, 1.086, -7.835], [-3.936, 4.562, -7.782], [-8.082, 4.646, -7.716], [-3.971, -2.282, -7.719], [-8.027, -2.317, -5.325], [-2.007, 8.11, -5.325], [-6.02, 1.158, -5.325], [-8.027, 4.634, -5.325], [-2.007, 1.158, -5.325], [-4.013, 4.634, -5.325], [-4.013, -2.317, -5.325], [-6.02, -1.158, -4.506], [-8.027, 2.317, -4.506], [-4.013, 2.317, -4.506], [-6.02, 5.793, -4.506], [-8.027, -4.634, -4.506], [-2.007, 5.793, -4.506], [-2.007, -1.158, -4.506], [-6.02, -1.158, -2.048], [-8.027, 2.317, -2.048], [-4.013, 2.317, -2.048], [-6.02, 5.793, -2.048], [-8.027, -4.634, -2.048], [-2.007, 5.793, -2.048], [-2.007, -1.158, -2.048], [-4.013, 0.0, -1.229], [-6.02, 3.476, -1.229], [-2.007, 3.476, -1.229], [-4.013, 6.951, -1.229], [-6.02, -3.476, -1.229], [-8.027, 0.0, -1.229], [-2.007, 10.427, -1.229], [-4.013, 0.0, 1.229], [-6.02, 3.476, 1.229], [-2.007, 3.476, 1.229], [-4.013, 6.951, 1.229], [-6.02, -3.476, 1.229], [-8.027, 0.0, 1.229], [0.0, 0.0, 1.229], [-2.007, 1.158, 2.048], [-4.013, 4.634, 2.048], [-8.027, -2.317, 2.048], [-2.007, 8.11, 2.048], [-4.013, -2.317, 2.048], [-6.02, 1.158, 2.048], [-8.027, 4.634, 2.048], [-2.007, 1.158, 4.506], [-4.013, 4.634, 4.506], [-8.027, -2.317, 4.506], [-2.007, 8.11, 4.506], [-4.013, -2.317, 4.506], [-6.02, 1.158, 4.506], [-8.027, 4.634, 4.506], [-8.027, -4.634, 5.325], [-2.007, 5.793, 5.325], [-6.02, -1.158, 5.325], [-8.027, 2.317, 5.325], [-2.007, -1.158, 5.325], [-4.013, 2.317, 5.325], [-6.02, 5.793, 5.325], [-2.031, 5.763, 7.725], [-8.051, 2.354, 7.772], [-5.923, -1.188, 7.806], [-3.907, 2.254, 7.749], [-5.964, 5.858, 7.778], [-2.029, -1.218, 7.853], [-8.052, -4.585, 7.959], [-8.004, -0.022, 8.349], [-5.95, 3.47, 8.344], [-3.952, 6.902, 8.754], [-3.982, -0.028, 8.772], [-10.058, 3.445, 8.699], [-5.961, -3.484, 8.821], [-2.069, 3.524, 8.824], [-5.657, 3.97, 10.697], [-8.265, -0.004, 10.74], [-4.573, 1.354, 11.089], [-2.802, 5.432, 10.933], [-9.895, 3.33, 11.244], [-5.907, -3.27, 11.506], [-8.355, -2.458, 11.808], [-6.153, -0.74, 11.947], [-2.169, 0.405, 11.917], [-7.09, 1.95, 12.011], [-3.163, 7.903, 11.938], [-7.698, 4.445, 11.954], [-5.194, 6.301, 12.032], [-2.584, 2.855, 12.132], [-3.814, -1.503, 13.312], [-7.976, -4.991, 13.338], [-8.879, 0.148, 13.444], [-4.882, 3.738, 13.442], [-2.811, 9.541, 13.717], [-5.004, -4.325, 13.728], [-5.844, 0.863, 13.879], [-1.79, 4.403, 13.846], [-6.849, -2.106, 14.441], [-7.925, 3.092, 14.498], [-2.946, 1.376, 14.503], [-3.863, 6.583, 14.484], [-2.404, -1.224, 15.842], [-5.894, 4.85, 15.88], [-0.371, 0.582, 15.894], [-1.848, 8.327, 15.875], [-4.378, -2.897, 15.887], [-7.426, 0.508, 15.989], [-0.838, 3.107, 15.92], [-6.451, -4.687, 15.906], [-3.43, 4.003, 15.902], [-4.852, -0.379, 15.954], [-5.401, 2.329, 15.985], [-1.351, 5.802, 15.965], [-6.9, -2.077, 17.487], [-2.886, 1.414, 17.51], [-7.923, 3.15, 17.505], [-3.9, 6.644, 17.489], [-1.901, 4.333, 17.988], [-5.882, 0.849, 18.032], [-2.888, 9.515, 17.97], [-6.922, 6.047, 17.969], [-8.9, 0.262, 18.573], [-4.91, 3.744, 18.553], [-7.902, -4.967, 18.534], [-3.89, -1.475, 18.541], [-5.93, -3.201, 20.061], [-1.899, 0.29, 20.056], [-6.92, 2.027, 20.136], [-2.928, 5.502, 20.05], [-8.353, -2.347, 20.047], [-4.338, 1.126, 20.131], [-9.357, 2.871, 20.059], [-5.351, 6.349, 20.067], [-6.422, -0.686, 20.089], [-2.401, 2.794, 20.04], [-7.406, 4.526, 20.063], [-3.396, 8.015, 20.063], [-8.9, 0.26, 21.629], [-4.892, 3.716, 21.613], [-7.89, -4.96, 21.597], [-3.87, -1.499, 21.591], [-1.912, 4.302, 22.123], [-5.904, 0.783, 22.192], [-2.863, 9.498, 22.158], [-6.883, 6.028, 22.15], [-6.871, -2.052, 22.601], [-2.898, 1.377, 22.621], [-7.887, 3.148, 22.728], [-3.885, 6.609, 22.617]]}}], "notes_on_the_results": {"notes": ["at hole barriers under 0.02 eV the Fermi level is inside r²SCAN's own valence band, whose holes may hold the barrier up", "in its cell the two crystals have mixed, so the interface isn't abrupt: the barrier there is that of the mixed layer found, and not of the contact's own crystal and face, and the interface energy includes the heat of that reaction, as far as this thin cell and short search let it go", "the search could add or remove atoms at the chemical potentials given, as if from a reservoir, and the interface energy includes what that gained; had the two crystals been their only source, with pure elements left over, the same cells would give 0.72 J/m², or less if those elements reacted in turn"]}, "run_times": ["structure search with the learned potential PET-MAD (196 atoms): 1,090 s on 16 vCPUs (AMD EPYC).", "r²SCAN relaxation in our DFT code (196 atoms): 201 s on 60 vCPUs (AMD EPYC).", "r²SCAN single point in our DFT code (196 atoms): 728 s on 60 vCPUs (AMD EPYC)."]}